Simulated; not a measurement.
{"formula": "C8H21Cl2NOPdS2", "space_group": "P-1", "property": "effective masses", "method": {"name": "r²SCAN+rVV10 without spin–orbit coupling or phonons, as the bare bands' conductivity masses, averaged over each edge's carriers at 300 K", "program": "The DFT code and BoltzTraP2 26.3.1"}, "notes": ["A carrier's mass is the harmonic mean over directions.", "The distance to the next band is the least at one k-point, among the states within 0.1 eV of the edge.", "A density-of-states mass gives the effective density of states at 300 K, and can lie under the conductivity mass where a band isn't parabolic.", "Values are capped at 50 mₑ. A heavier mass is only rough, and the interpolation's noise can make it far too light.", "Coordinates of k are in the reciprocal axes of the conventional cell.", "The remaining notes are on the crystal's structure and ground state.", "In a crystal of molecules, the gap in r²SCAN+rVV10 was typically 35 to 45% narrower than by G₀W₀ in our tests."], "values": {"electron_mass_mₑ": 32, "electron_masses_by_direction_mₑ": {"at 12° from [011]": 17, "at 4° from [01−1]": 40, "at 6° from the normal to the bc plane": "over 50"}, "electron_density_of_states_mass_mₑ": 15, "effective_density_of_conduction_states_at_300_K_per_cm3": 1.4e+21, "conduction_bottom_at": "near k = (0.28, 0.14, −0.07)", "distance_to_the_next_conduction_band_eV": 0.0, "hole_mass_mₑ": 8.1, "hole_masses_by_direction_mₑ": {"along a": 3.1, "normal to the ac plane": 29, "at 3° from c": "over 50"}, "hole_density_of_states_mass_mₑ": 7.3, "effective_density_of_valence_states_at_300_K_per_cm3": 5e+20, "valence_top_at": "zone-boundary point k = (0.5, 0, 0.5)", "distance_to_the_next_valence_band_eV": 0.0}, "structure": {"cell": {"a": 5.098, "b": 11.299, "c": 12.571, "alpha": 86.48, "beta": 89, "gamma": 77.21}, "sites": [["N", "2i", 0.207, 0.2691, 0.3577], ["H", "2i", -0.0053, 0.268, 0.855], ["H", "2i", 0.0284, 0.138, 0.4412], ["H", "2i", 0.0381, 0.8404, 0.698], ["H", "2i", 0.0518, 0.4271, 0.6345], ["H", "2i", 0.0858, 0.8135, 0.3848], ["H", "2i", 0.0879, 0.5285, 0.8574], ["H", "2i", 0.0849, 0.1277, 0.1297], ["H", "2i", 0.1189, 0.6313, 0.5554], ["H", "2i", 0.1537, 0.5282, 0.0642], ["H", "2i", 0.1581, 0.62, 0.6953], ["H", "2i", 0.1195, 0.9175, 0.0561], ["H", "2i", 0.1202, 0.9126, 0.1967], ["H", "2i", 0.2196, 0.1781, 0.62], ["H", "2i", 0.2483, 0.4861, 0.4255], ["H", "2i", 0.2484, 0.3229, 0.7815], ["H", "2i", 0.2595, 0.3109, 0.9222], ["H", "2i", 0.3044, 0.9628, 0.3438], ["H", "2i", 0.336, 0.2663, 0.4215], ["H", "2i", 0.3613, 0.0858, 0.0439], ["H", "2i", 0.4244, 0.8648, 0.1251], ["H", "2i", 0.5136, 0.0458, 0.4025], ["Pd", "2i", 0.4274, 0.2889, 0.2227], ["C", "2i", 0.014, 0.6224, 0.6313], ["C", "2i", 0.0377, 0.5384, 0.1382], ["C", "2i", 0.1033, 0.4893, 0.3618], ["C", "2i", 0.1164, 0.1528, 0.3626], ["C", "2i", 0.1247, 0.3328, 0.8536], ["C", "2i", 0.2331, 0.9313, 0.1255], ["C", "2i", 0.2726, 0.0608, 0.1194], ["C", "2i", 0.3561, 0.0513, 0.3433], ["O", "2i", 0.085, 0.129, 0.6294], ["S", "2i", 0.2979, 0.4962, 0.2394], ["S", "2i", 0.4821, 0.9194, 0.7832], ["Cl", "2i", 0.327, 0.6909, 0.9307], ["Cl", "2i", 0.4865, 0.7102, 0.4303]], "relaxed_in": "r²SCAN+rVV10", "starting_structure": "a measured one from the Crystallography Open Database"}, "ground_state": {"method": "r²SCAN+rVV10", "program": "dft", "energy_above_hull_meV_per_atom": 93, "magnetic_order": "none"}, "notes_on_the_results": {"notes": ["Electrons, whose edge lies at a point near k = (0.28, 0.14, −0.07): 16.7 mₑ at 12° from [011], 40.3 at 4° from [01−1] and 120 at 6° from the normal to the bc plane, with a harmonic mean of 32.3. Their density-of-states mass, with all bands and valleys, is 14.6 mₑ. At the edge's own wavevector, the next band lies 0.08 eV higher. Among the states within 0.1 eV of the edge, that vertical distance falls to zero.", "Holes, whose edge lies at the zone-boundary point k = (0.5, 0, 0.5): 3.15 mₑ along a, 29.1 normal to the ac plane and 50 at 3° from c, with a harmonic mean of 8.07. Their density-of-states mass, with all bands and valleys, is 7.34 mₑ. At the edge's own wavevector, the next band lies 0.07 eV lower. Among the states within 0.1 eV of the edge, that vertical distance falls to zero."], "on_the_method": {"known_error": "We have no test on crystals of molecules or on bands as narrow as its electrons' and holes', whose masses depend strongly on the functional, and whose real carriers often hop as small polarons."}}, "run_times": {"this_property": ["r²SCAN+rVV10 single point with band energies, 5 runs (72 atoms, 16 k-points): from 13 s (bands at 1 k-point) to 3.0 min (bands at 320 k-points) on 16 vCPUs (Intel Xeon), summing to 6.9 min.", "BoltzTraP2, band interpolation and Boltzmann transport (72 atoms, 9 bands, 237 irreducible k-points): 4 s on 4 vCPUs (AMD EPYC).", "Together these used 1.8 vCPU-hours."]}}